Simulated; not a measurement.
{"formula": "Cu2SiS3", "space_group": "Imm2", "property": "Seebeck coefficient against doping and temperature", "of": {"carriers": "electrons"}, "method": {"name": "Boltzmann equation at a constant relaxation time, on HSE06's bands with spin–orbit coupling, as our own script fitted them to its levels and r²SCAN's", "program": "The DFT code and BoltzTraP2 26.3.1", "known_error": "In our tests on 16 doped crystals with gaps under 1 eV in r²SCAN, it missed 66 measured coefficients by 20 μV/K in the median, and nine in ten by under 70."}, "notes": ["BoltzTraP2 interpolated the bands from 309 k-points that symmetry leaves distinct, and misses further points near the edges by about 1 meV.", "Each mass is that of one parabolic band with as many electrons and the same conductivity or Seebeck coefficient. Those are of the electrons alone, and count the undoped crystal's own among them.", "While one sign of carrier conducts, the coefficient depends on how the relaxation time changes with energy, and not on its length. The second set of values has scattering in proportion to the density of states, which in doped crystals missed measurements by more, nearly always falling short, and sometimes had the wrong sign.", "The highest power factor is sought among the dopings of 10¹⁷ to 10²¹ per cm³ that give the coefficient the carriers' own sign, and leave the Fermi level within 0.5 eV of the gap.", "Doping only moves the Fermi level in the static crystal's bands, which is crude at 10²¹ per cm³. Phonon drag and polarons are left out, and whether the crystal can be so doped or so heated isn't calculated.", "The remaining notes are on the crystal's structure and ground state.", "r²SCAN puts Cu's and Ag's filled d levels too high, so such a compound's gap is typically 0.6 to 1.1 eV too narrow, and can close."], "caution": "Some of these results are doubtful; see the notes after them.", "structure": {"cell": {"a": 3.634, "b": 10.918, "c": 5.274}, "sites": [["Cu", "4d", 0, 0.3368, 0], ["Si", "2a", 0, 0, 0.032], ["S", "2b", 0, 0.5, 0.2756], ["S", "4d", 0, 0.1629, 0.242]], "relaxed_in": "r²SCAN", "starting_structure": "a calculated one from the Open Quantum Materials Database"}, "values": {"net_doping_per_cm3": [1e+18, 1e+19, 1e+20, 1e+21], "seebeck_coefficient_microvolt_per_K": {"300 K": [-511, -314, -131, -40], "600 K": [-598, -401, -210, -75], "900 K": [-633, -456, -263, -101]}, "seebeck_coefficient_with_scattering_by_density_of_states_microvolt_per_K": {"300 K": [-469, -275, -104, -18], "600 K": [-551, -354, -163, -51], "900 K": [-590, -405, -213, -90]}, "seebeck_coefficient_by_axis_microvolt_per_K": {"a": {"300 K": [-514, -317, -134, -44], "600 K": [-603, -406, -216, -80], "900 K": [-642, -463, -270, -108]}, "b": {"300 K": [-499, -302, -117, 1], "600 K": [-567, -369, -174, -7], "900 K": [-596, -405, -208, -20]}, "c": {"300 K": [-502, -307, -134, -27], "600 K": [-600, -403, -214, -41], "900 K": [-536, -445, -250, -52]}}, "conductivity_over_relaxation_time_1e18_per_ohm_m_s": {"300 K": [0.065, 0.65, 6.4, 55], "600 K": [0.062, 0.62, 6.1, 54], "900 K": [0.061, 0.59, 5.8, 52]}, "conductivity_over_relaxation_time_by_axis_1e18_per_ohm_m_s": {"a": {"300 K": [0.16, 1.6, 16, 150], "600 K": [0.16, 1.6, 15, 150], "900 K": [0.16, 1.5, 15, 140]}, "b": {"300 K": [0.03, 0.3, 2.7, 10], "600 K": [0.024, 0.24, 2.2, 9.1], "900 K": [0.02, 0.19, 1.7, 8.0]}, "c": {"300 K": [0.0075, 0.074, 0.69, 6.9], "600 K": [0.007, 0.07, 0.69, 5.9], "900 K": [0.0072, 0.066, 0.65, 5.0]}}, "undoped_seebeck_coefficient_microvolt_per_K": {"600 K": -344, "900 K": -269}, "undoped_seebeck_coefficient_with_scattering_by_density_of_states_microvolt_per_K": {"600 K": -624, "900 K": -418}, "undoped_seebeck_coefficient_by_axis_microvolt_per_K": {"a": {"600 K": -389, "900 K": -320}, "b": {"600 K": -928, "900 K": -593}, "c": {"600 K": 586, "900 K": 425}}, "undoped_conductivity_over_relaxation_time_1e18_per_ohm_m_s": {"600 K": 0.00021, "900 K": 0.014}, "undoped_conductivity_over_relaxation_time_by_axis_1e18_per_ohm_m_s": {"a": {"600 K": 0.0005, "900 K": 0.034}, "b": {"600 K": 5.8e-05, "900 K": 0.0033}, "c": {"600 K": 6.1e-05, "900 K": 0.0041}}, "undoped_carriers_of_each_sign_per_cm3": {"600 K": 2200000000000000.0, "900 K": 1.6e+17}, "fermi_level_above_the_conduction_band_bottom_eV": {"300 K": [-0.09, -0.03, 0.06, 0.29], "600 K": [-0.23, -0.11, 0.02, 0.28], "900 K": [-0.4, -0.22, -0.03, 0.26]}, "conductivity_mass_in_electron_masses": {"300 K": [0.43, 0.43, 0.44, 0.52], "600 K": [0.45, 0.45, 0.46, 0.53], "900 K": [0.48, 0.48, 0.48, 0.54]}, "seebeck_mass_in_electron_masses": {"300 K": [1.1, 1.1, 1.1, 1.4], "600 K": [1.1, 1.1, 1.1, 1.3], "900 K": [1.2, 1.2, 1.2, 1.2]}, "highest_power_factor_over_relaxation_time_1e10_W_per_m_K2_s": {"300 K": 11, "600 K": 32, "900 K": 58}, "doping_at_that_power_factor_per_cm3": {"300 K": 8e+19, "600 K": 5e+20, "900 K": 6e+20}, "seebeck_coefficient_at_that_power_factor_microvolt_per_K": {"300 K": -151, "600 K": -105, "900 K": -137}, "gap_of_these_bands_eV": 1.14}, "ground_state": {"method": "r²SCAN", "program": "dft", "energy_above_hull_meV_per_atom": 17, "magnetic_order": "none"}, "notes_on_the_results": {"notes": ["The bands are r²SCAN's, corrected by a fit to HSE06's own levels at 61 k-points. Near the edges the fit misses a point that is left out of it by about 1 meV, on average.", "The bands have a gap of 1.14 eV, against a gap of 0.41 eV in r²SCAN with spin–orbit coupling.", "Within 0.3 eV of their bottom, the conduction bands have minima at a point near k = (0, 0.99, 0.19) (2 valleys) and at Γ (one valley, 0.19 eV higher). Here k is in the reciprocal axes of the conventional cell. Valleys with a barrier of under 15 meV between them count as one.", "The undoped crystal's own electrons and holes change the coefficient by 10 μV/K or more up to 10¹⁸ per cm³ at 900 K, and the second set's often at heavier doping and lower temperature too. Those values hang on the gap, and on giving electrons and holes the same relaxation time.", "The undoped values hang on the gap, and the coefficient above all on the assumption that electrons and holes have the same relaxation time. At 600 K they hold only for a perfect crystal, since a real one's defects can outnumber so few carriers. At 600 K the coefficient can be tens of μV/K off, since the sums count no state over 18 kT from the Fermi level. At 300 K the gap is too wide for the sums to give them.", "The values without an axis are for grains of all orientations side by side. It can conduct under 5% as well along c as it does at best, so the coefficient there is of little use, and a few carriers of the other sign can set it.", "The remaining notes are on the crystal's structure and ground state.", "Another structure of this formula, one from the Materials Project in space group Cc, lies 11 meV per atom below the crystal."]}, "run_times": {"this_property": ["r²SCAN+SOC single point with band energies, 4 runs (6 atoms, 200 k-points): from 11 s (bands at 21 k-points) to 30 s (bands at 175 k-points) on 16 vCPUs (Intel Xeon), summing to 89 s.", "Gaussian-process model of a hybrid's correction to the bands, 3 runs: 2 s each on 4 vCPUs, summing to 6 s.", "HSE06+SOC single point with band energies, 2 runs (6 atoms, 72 k-points, light settings): 79 s (bands at 18 k-points) and 89 s (bands at 22 k-points) on 16 vCPUs (Intel Xeon).", "BoltzTraP2, band interpolation and Boltzmann transport (6 atoms, 10 bands, 309 irreducible k-points): 10 s on 4 vCPUs (AMD EPYC).", "BoltzTraP2, band interpolation and search for valleys (6 atoms, 10 bands, 309 irreducible k-points): 6 s on 4 vCPUs (AMD EPYC).", "Together these used 70 vCPU-minutes."]}}